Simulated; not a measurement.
{"guest": "Cu", "face": "TiN(100)", "about": "Cu in place of Ti, from the face inwards. That bears on whether it gathers at the face of a growing film of TiN, or is buried in it.", "method": "Plane-wave PAW DFT in VASP 6.6.1, with its usual datasets at 450 eV. rev-vdW-DF2 made the structures, from the proposals of the learned potential PET-MAD. RPBE, BEEF-vdW and r²SCAN+rVV10 are single points on those, with all lengths scaled to each one's own lattice. The face is an ideal one, in a small cell with no other defect, and energies are electronic unless they say otherwise. The slab is Ti48N48, 10.6 Å thick with its lowest 32 atoms held, in a cell of 0.72 nm² by 24.1 Å. Its k-mesh is 3×3 for structures and 4×4 shifted for energies, which are extrapolated from a Gaussian smearing of 0.2 eV, and have a dipole correction. The slab's runs have no spin, and each state was tested for a magnet from one start in rev-vdW-DF2. Against rev-vdW-DF2's, lengths are +1.1% in RPBE, +0.6% in BEEF-vdW, +0.0% in r²SCAN+rVV10. The guest is counted from solid Cu, and the atom that it replaces from solid Ti, which needn't be in equilibrium with this compound.", "search": "One Ti atom was replaced in each of 3 of its planes. At each site, PET-MAD relaxed 32 starts up to 1.5 Å off the site, and DFT the lowest one or two that stayed within 2.4 Å of it and left the other atoms on theirs. Any structure in which whole planes of the film had slid was set aside, even if lower, since these values are for the unfaulted film. The guest may be lower between the atoms, on top of the face, or where a neighbour has filled the site, none of which is sought here, and nor is any barrier.", "known_errors": ["Our check against measurements, mostly quoted ones, had only lone atoms in pure metals, with no halogen and only two on a lattice site. It added the interstitials' zero-point energies. For the deepest H's energy against the enthalpy of solution in the bulk, in 14 cases (H), rev-vdW-DF2 was off by a mean 0.11 eV (24% of their mean size), and by 21% in the changes between them, which met our mark. The first figure is 42% in RPBE, 52% in BEEF-vdW and 23% in r²SCAN+rVV10. For the face's state against the deepest, beside the enthalpy of segregation, in 15 cases (C, S, Si and H), rev-vdW-DF2 was off by a mean 0.29 eV (23% of their mean size), and by 56% in the changes between them, which missed our mark. The first figure is 25% in RPBE, 25% in BEEF-vdW and 30% in r²SCAN+rVV10. Those on a lattice site were off by 0.70 eV (50%) and 0.75 eV (79%), against measurements that we had marked beforehand as weak.", "In random samples, the differences between a case's states and tops moved by a mean 0.01 eV (1% of their mean size) and at most 0.10 eV, in 174 cases, with two more k-points each way in rev-vdW-DF2. Lone atoms' formation energies then moved by a mean 0.01 eV (1% of their mean size) and at most 0.14 eV, in 171 cases. The Bader charges' grid wasn't tested.", "Our DFT code, a second code with its own datasets, differed on the energies between states and tops by a mean 0.02 eV (1% of their mean size) and at most 0.14 eV, in 122 cases, and in r²SCAN+rVV10 by a mean 0.02 eV (1% of their mean size) and at most 0.15 eV, in 122 cases. It didn't repeat the formation energies.", "On lattice sites, a larger slab moved those differences in rev-vdW-DF2 by a mean 0.11 eV (13% of their mean size) and at most 0.53 eV, in 18 cases, and the formation energies by a mean 0.09 eV (5% of their mean size) and at most 0.59 eV, in 20 cases.", "Between the atoms, a larger slab moved those differences in rev-vdW-DF2 by a mean 0.08 eV (4% of their mean size) and at most 0.37 eV, in 9 cases, and the formation energies by a mean 0.05 eV (4% of their mean size) and at most 0.20 eV, in 9 cases.", "With three times the starts, on the same potential, 1 of 119 states and 1 of 15 tops were new or over 0.05 eV lower."], "sites": [{"site_under_the_outermost_atoms_Å": 0.2, "the_guest_lies": "in the site", "formation_energy_eV": {"rev-vdW-DF2": 4.34, "RPBE": 4.01, "BEEF-vdW": 4.05, "r²SCAN+rVV10": 4.25, "range": "0.33 eV, 8% of their mean size", "signs": "agree"}, "energy_over_that_at_4.2_Å_eV": {"signs": "agree"}, "in_rev-vdW-DF2": {"move_off_the_site_Å": 0.39, "height_over_the_clean_face's_outermost_atoms_Å": 0.21, "nearest_neighbours_Å": {"N": [2.1, 2.16, 2.23, 2.3, 2.42], "Ti": [2.88]}, "bader_charge_e": 0.67, "largest_move_of_a_film_atom_Å": 0.08, "it_and_its_neighbours_Å": "Cu 0.00 0.00 0.21; N 0.04 2.08 -0.03; N -2.14 -0.11 -0.03; N 2.21 -0.11 -0.04; N 0.04 -2.28 -0.04; N 0.03 -0.10 -2.21; Ti -2.05 1.99 -0.16"}}, {"site_under_the_outermost_atoms_Å": 2.2, "the_guest_lies": "in the site", "formation_energy_eV": {"rev-vdW-DF2": 4.41, "RPBE": 4.07, "BEEF-vdW": 4.16, "r²SCAN+rVV10": 4.26, "range": "0.34 eV, 8% of their mean size", "signs": "agree"}, "energy_over_that_at_4.2_Å_eV": {"signs": "agree"}, "in_rev-vdW-DF2": {"move_off_the_site_Å": 0.3, "height_over_the_clean_face's_outermost_atoms_Å": -1.9, "nearest_neighbours_Å": {"N": [2.09, 2.15, 2.15, 2.15, 2.15, 2.43], "Ti": [2.73, 2.73, 2.73, 2.73]}, "bader_charge_e": 0.66, "largest_move_of_a_film_atom_Å": 0.18, "it_and_its_neighbours_Å": "Cu 0.00 0.00 -1.90; N 0.00 0.00 0.18; N 0.00 -2.14 -2.13; N -2.14 0.00 -2.13; N 0.00 2.14 -2.13; N 2.14 0.00 -2.13; N 0.00 0.00 -4.34; Ti 0.00 -2.10 -0.16; Ti -2.10 0.00 -0.16; Ti 0.00 2.11 -0.17; Ti 2.11 0.00 -0.17"}}, {"site_under_the_outermost_atoms_Å": 4.2, "the_guest_lies": "in the site", "formation_energy_eV": {"rev-vdW-DF2": 4.77, "RPBE": 4.43, "BEEF-vdW": 4.52, "r²SCAN+rVV10": 4.61, "range": "0.34 eV, 7% of their mean size", "signs": "agree"}, "in_rev-vdW-DF2": {"move_off_the_site_Å": 0.15, "height_over_the_clean_face's_outermost_atoms_Å": -4.39, "nearest_neighbours_Å": {"N": [2.07, 2.15, 2.15, 2.15, 2.15, 2.37], "Ti": [2.89, 2.89, 2.89, 2.89]}, "bader_charge_e": 0.72, "largest_move_of_a_film_atom_Å": 0.12, "it_and_its_neighbours_Å": "Cu 0.00 0.00 -4.39; N 0.00 0.00 -6.46; N 2.15 0.00 -4.28; N 0.00 2.15 -4.28; N 0.00 -2.15 -4.28; N -2.15 0.00 -4.28; N 0.00 0.00 -2.02; Ti 2.11 0.00 -6.36; Ti 0.00 2.12 -6.36; Ti 0.00 -2.12 -6.36; Ti -2.12 0.00 -6.36"}}], "run_times": ["rev-vdW-DF2 single points on a crystal at several volumes in VASP, 3 runs (1 to 2 atoms): 406 to 539 s each on 16 vCPUs (AMD EPYC).", "RPBE single points on a crystal at several volumes in VASP, 3 runs (1 to 2 atoms): 24 to 63 s each on 16 vCPUs (AMD EPYC).", "BEEF-vdW single points on a crystal at several volumes in VASP, 3 runs (1 to 2 atoms): 333 to 542 s each on 16 vCPUs (AMD EPYC).", "r²SCAN+rVV10 single points on a crystal at several volumes in VASP, 3 runs (1 to 2 atoms): 81 to 160 s each on 16 vCPUs (AMD EPYC).", "a search with the learned potential PET-MAD, 4 runs (96 atoms): 50 to 103 s each on 16 vCPUs (AMD EPYC).", "rev-vdW-DF2 relaxation of a slab in VASP, with the learned potential PET-MAD choosing the steps, 5 runs (96 atoms): 2,217 to 14,531 s each on 16 vCPUs (AMD EPYC, Intel Xeon).", "rev-vdW-DF2 single point on a slab in VASP, with Bader's charges by critic2, 4 runs (96 atoms): 1,274 to 7,171 s each on 16 vCPUs (AMD EPYC).", "RPBE, BEEF-vdW and r²SCAN+rVV10 single points on a slab in VASP, 4 runs (96 atoms): 6,830 to 18,571 s each on 16 vCPUs (AMD EPYC, Intel Xeon).", "rev-vdW-DF2 test for spin in VASP, 4 runs (96 atoms): 16,120 to 31,261 s each on 16 vCPUs (AMD EPYC, Intel Xeon)."]}